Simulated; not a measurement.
{"formula": "Sr2ScGaS5", "space_group": "Cmc2_1", "property": "second-order optical susceptibility", "method": {"name": "r²SCAN perturbation theory to third order, for the electrons at low frequency with the ions held", "program": "The DFT code, with our own scripts for the figures over directions", "known_error": "In our tests on 17 crystals with gaps over 1.5 eV in r²SCAN, a main entry was typically 15% from the one measured with infrared light and at worst 3 times it, in NaNO₂, and small entries were far rougher."}, "notes": ["The response has local fields but no excitons, and keeps r²SCAN's own gap, which is about 2.3 eV on its k-mesh, though a mesh can miss the band edges.", "d is half of χ⁽²⁾, in Voigt's notation with x, y and z along a, b and c. Symmetry, and Kleinman's at low frequency, gives the entries that aren't listed, and all change sign in the inverted crystal.", "A powder's d is Kurtz and Perry's root mean square over orientations, which ignores phase matching. The largest d is a size, without its sign.", "Miller's ratio is the powder's d over the cube of the mean linear susceptibility.", "The remaining notes are on the crystal's structure and ground state.", "The gap in r²SCAN is typically 20 to 30% too narrow, by our tests."], "values": {"powder_d_pm_per_V": 5.31, "largest_d_with_pump_and_harmonic_polarised_alike_pm_per_V": 7.93, "light_polarised_for_that_d": "at θ = 57° from z and φ = 0° from x", "d_pm_per_V": {"d31": -7.26, "d32": 4.89, "d33": 2.58}, "refractive_indices_for_light_polarised": {"along a": 2.386, "along b": 2.284, "along c": 2.277}, "miller_ratio_pm_per_V": 0.064}, "structure": {"cell": {"a": 3.861, "b": 17.436, "c": 12.265}, "sites": [["Sr", "4a", 0, 0.1177, 0], ["Sr", "4a", 0, 0.1299, 0.3634], ["Sc", "4a", 0, 0.2101, 0.6566], ["Ga", "4a", 0, 0.4404, 0.2476], ["S", "4a", 0, 0.0502, 0.6421], ["S", "4a", 0, 0.2919, 0.0191], ["S", "4a", 0, 0.3131, 0.3046], ["S", "4a", 0, 0.3509, 0.678], ["S", "4a", 0, 0.4989, 0.9062]], "relaxed_in": "r²SCAN", "starting_structure": "a calculated one from the Alexandria database"}, "ground_state": {"method": "r²SCAN", "program": "dft", "energy_above_hull_meV_per_atom": 13, "magnetic_order": "none"}, "run_times": {"this_property": ["r²SCAN DFPT Raman tensors and χ⁽²⁾ with their ground state (18 atoms, 24 k-points, 162-point k-mesh for the density and further k-points of its own for the field's response): 6.1 min on 16 vCPUs (Intel Xeon)."]}}